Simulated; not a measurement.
{"material": "amorphous SiO₂/largely crystalline HfO₂ with an oxide layer of 50% Ba and 50% Nb", "family": "dipole layers between amorphous silica and largely crystalline hafnia", "design": {"dopant": "Ba", "codopant": "Nb", "share": 50}, "added_cations_1e14_per_cm2": {"Ba": 3.63, "Nb": 3.63}, "method": "Learned potentials made this structure. NEP89 quenched the two films, and PET-MAD relaxed them, and then, with every mass set to 25 u, melted the middle of the stack at 5000 K, held it at 3200 K for 4.5 ps, cooled it to 1400 K in 9 ps and then to 100 K, and relaxed it. r²SCAN at 500 eV (PAW, Γ point, dipole correction) then relaxed it for up to 12 steps, towards 0.12 eV/Å. Atoms tagged 0 stayed where the potentials put them, and those tagged 2 moved as one body. The undoped stacks' and crystalline oxides' values were calculated beforehand in the DFT code, with the same PAW files. A threshold shift is the vacuum step of a blank, which is the same stack with a layer of HfO₂, less this stack's.", "check_against_measurements": "This method missed its check: for six elements, differences between mean shifts were 0.32 V off, where 0.25 was allowed and predicting no change gives 0.44. That supports a large change's direction, and not its size. The other quantities are unchecked. No measured shift was compared for Ba. No measured shift was compared for Nb.", "limits": "There is no silicon channel, gate metal or fixed charge, and the layer was put at the interface by hand. The potentials have no explicit long-range electrostatics. PET-MAD's energies favour large dipoles more than r²SCAN's do, so it probably exaggerates differences between layers. The slab's free faces can set its gap. The melt's height is fixed by an assumed volume for each oxide, which the added thickness mostly repeats.", "note": "This is one small glass. Its step scatters from glass to glass by 0.6 to 1.2 V, depending on the layer, so only the mean of many is a prediction. A state's shares are as the DFT code divides it among the atoms, and another division would give other shares.", "zero_of_the_shifts": "The blank only adds HfO₂ to HfO₂, which should shift nothing, yet its vacuum step lies 0.26 ± 0.05 V from that of the stack with no layer, for an unknown cause. So the zero of these shifts is unsure by about that much, and those from the blank were mostly more negative than the measured ones.", "threshold_shift_of_all_cells_V": {"mean": -0.804, "standard_error": 0.074, "cells": 128, "mean_from_the_stack_with_no_layer": -0.539}, "r2SCAN": {"vacuum_step_hafnia_less_silica_eV": -1.342, "slab_gap_eV": 3.183, "highest_filled_state_shares": {"O": 0.94, "Si": 0.04, "Hf": 0.0, "Ba": 0.01, "Nb": 0.0}, "lowest_empty_state_shares": {"O": 0.31, "Si": 0.0, "Hf": 0.02, "Ba": 0.01, "Nb": 0.66}, "threshold_shift_V": -0.284, "largest_force_left_eV_per_angstrom": 0.05, "dopants": {"Ba": {"effective_coordination_number": 5.51, "oxygen_bond_angstrom": 2.691, "share_of_its_oxygens_on_Si": 0.5, "share_of_its_oxygens_on_Hf": 0.3}, "Nb": {"effective_coordination_number": 3.83, "oxygen_bond_angstrom": 1.861, "share_of_its_oxygens_on_Si": 0.14, "share_of_its_oxygens_on_Hf": 0.43}}, "Si_O_Si_bridges": 44, "oxygens_on_one_Si": 8, "O_O_bonds": 0}, "structure_from_the_learned_potentials": {"cell_angstrom": [10.5, 10.5, 30.0], "elements": "O O O Si O Si Si Si O O O O O O Si O Si Si O O O O O O Si O Si O O Si Si Si O Si O O O Si Si O O O O O O O O Si O O O Si O Si O O O O O O Si O Si O Si O Si O Si O Si O O O O O O O Hf O O O O O O Hf Hf Hf O Hf O Hf O O Hf O O O O O O O O O O Hf O O Hf O O O O Hf O Hf Hf O O O O Hf O Hf O O Hf O O O Hf Hf O O Hf Hf Hf Hf O Hf Hf O O Hf O O Ba O O O Nb O Ba O O O O O O O Ba Nb Ba Nb Nb O", "tags": "1010001111111110011110001100010101011111001110111010111000000010011100001121121121221222111112221212112112221122111122222121122111112122222122211111111111111111111111", "positions_angstrom": [[6.069, 8.024, 11.445], [4.009, 0.845, 5.863], [0.733, 10.492, 14.596], [4.506, 9.771, 5.978], [3.148, 3.468, 6.33], [2.521, 4.906, 6.927], [2.991, 5.113, 9.891], [9.071, 2.945, 9.348], [4.925, 10.025, 12.428], [6.638, 2.984, 12.52], [9.061, 2.052, 12.508], [10.416, 9.294, 12.536], [1.594, 5.535, 10.601], [10.32, 6.656, 12.16], [5.817, 4.205, 11.741], [4.399, 2.02, 8.223], [7.486, 9.611, 6.169], [4.095, 2.43, 9.83], [4.882, 4.874, 12.835], [3.757, 1.15, 10.781], [7.837, 5.392, 13.677], [7.993, 0.663, 6.028], [10.472, 0.589, 6.412], [8.596, 8.468, 5.755], [6.089, 9.72, 11.363], [6.549, 5.478, 10.881], [9.773, 7.464, 6.311], [3.448, 8.718, 5.267], [9.188, 4.302, 8.44], [3.676, 0.617, 12.344], [3.411, 1.947, 6.926], [7.628, 1.956, 11.766], [0.634, 7.739, 5.421], [10.463, 2.603, 11.896], [2.069, 1.305, 7.584], [2.483, 9.951, 12.556], [2.116, 5.839, 13.246], [10.352, 8.09, 11.445], [1.028, 5.505, 12.152], [3.651, 1.677, 13.495], [2.666, 6.396, 6.219], [0.243, 10.16, 8.808], [9.175, 8.457, 10.325], [2.872, 3.487, 10.058], [10.38, 2.793, 10.285], [9.349, 5.873, 6.238], [5.803, 9.964, 9.805], [1.008, 10.461, 13.034], [1.024, 8.173, 10.286], [8.902, 1.745, 8.306], [5.283, 3.328, 10.442], [9.834, 4.478, 6.952], [4.09, 6.188, 10.538], [5.926, 5.951, 17.387], [7.815, 2.677, 10.315], [1.863, 9.152, 7.107], [10.144, 7.732, 7.888], [6.03, 9.548, 5.396], [9.42, 3.087, 6.146], [0.948, 4.583, 7.101], [9.185, 1.55, 6.706], [3.348, 5.159, 8.284], [5.652, 6.74, 10.416], [7.209, 9.273, 7.732], [2.166, 7.961, 5.992], [7.239, 0.344, 11.736], [10.378, 8.639, 9.191], [9.977, 6.182, 15.331], [1.078, 0.036, 7.468], [4.611, 9.432, 7.576], [5.838, 8.989, 8.53], [5.655, 7.423, 8.919], [8.738, 2.636, 19.037], [2.257, 6.122, 16.251], [1.731, 4.322, 24.681], [5.881, 4.332, 21.032], [5.29, 7.471, 17.356], [4.17, 0.813, 24.731], [9.869, 0.815, 19.381], [8.422, 7.884, 20.891], [1.766, 2.576, 22.724], [4.951, 4.689, 17.248], [1.73, 0.822, 24.677], [6.982, 7.817, 24.682], [0.629, 0.889, 21.057], [5.607, 4.316, 23.208], [0.359, 4.319, 23.205], [8.275, 6.066, 24.305], [0.663, 4.324, 21.042], [7.297, 2.582, 20.611], [4.088, 9.079, 15.553], [2.158, 6.039, 20.633], [3.673, 6.073, 19.224], [4.172, 4.315, 24.732], [5.607, 0.815, 23.209], [9.42, 0.818, 24.733], [3.482, 9.488, 19.002], [1.768, 9.567, 22.723], [0.707, 2.562, 18.965], [9.423, 4.317, 24.731], [0.764, 9.696, 19.148], [3.167, 7.843, 20.921], [9.738, 2.57, 22.915], [3.448, 2.531, 18.964], [8.732, 9.573, 19.05], [8.274, 9.565, 24.307], [9.744, 9.57, 22.918], [4.49, 2.565, 22.918], [7.297, 9.589, 20.577], [3.162, 4.24, 20.815], [7.017, 6.068, 22.722], [9.742, 6.068, 22.912], [0.652, 7.786, 21.01], [4.643, 4.186, 19.324], [5.904, 7.787, 21.022], [9.887, 4.322, 19.475], [8.272, 2.567, 24.308], [4.492, 9.564, 22.915], [7.018, 9.562, 22.724], [6.982, 4.319, 24.678], [1.732, 7.816, 24.675], [4.691, 0.861, 19.304], [1.768, 6.064, 22.719], [9.926, 7.959, 19.398], [8.936, 3.135, 15.382], [4.492, 6.065, 22.915], [0.356, 0.821, 23.208], [5.886, 0.753, 21.024], [3.18, 0.817, 20.772], [8.425, 4.318, 20.916], [2.088, 9.592, 20.628], [2.041, 2.535, 20.546], [9.424, 7.815, 24.728], [5.999, 9.516, 18.964], [0.359, 7.816, 23.203], [5.61, 7.814, 23.208], [3.023, 6.064, 24.304], [3.022, 2.567, 24.306], [4.172, 7.814, 24.732], [7.422, 6.09, 20.668], [3.023, 9.564, 24.306], [7.016, 2.566, 22.725], [6.979, 0.816, 24.678], [4.623, 7.842, 19.464], [6.932, 9.543, 15.705], [0.958, 1.399, 12.272], [2.191, 0.091, 16.651], [0.952, 5.984, 18.965], [8.929, 6.138, 19.198], [0.043, 7.92, 17.316], [10.243, 2.617, 16.687], [4.808, 0.63, 17.239], [3.497, 3.847, 14.687], [0.365, 4.042, 12.514], [1.337, 2.616, 15.944], [6.256, 5.92, 19.009], [7.231, 5.825, 16.443], [5.96, 2.535, 19.136], [8.401, 0.829, 20.825], [9.986, 0.856, 17.232], [3.95, 7.489, 13.373], [5.45, 9.435, 16.685], [9.285, 8.979, 15.188], [8.483, 5.025, 15.212], [0.669, 6.183, 16.962], [10.106, 4.476, 17.358]]}, "structure_after_r2SCAN": {"cell_angstrom": [10.5, 10.5, 30.0], "elements": "O O O Si O Si Si Si O O O O O O Si O Si Si O O O O O O Si O Si O O Si Si Si O Si O O O Si Si O O O O O O O O Si O O O Si O Si O O O O O O Si O Si O Si O Si O Si O Si O O O O O O O Hf O O O O O O Hf Hf Hf O Hf O Hf O O Hf O O O O O O O O O O Hf O O Hf O O O O Hf O Hf Hf O O O O Hf O Hf O O Hf O O O Hf Hf O O Hf Hf Hf Hf O Hf Hf O O Hf O O Ba O O O Nb O Ba O O O O O O O Ba Nb Ba Nb Nb O", "tags": "1010001111111110011110001100010101011111001110111010111000000010011100001121121121221222111112221212112112221122111122222121122111112122222122211111111111111111111111", "positions_angstrom": [[6.137, 7.996, 11.43], [4.009, 0.845, 5.863], [0.825, 10.455, 14.514], [4.506, 9.771, 5.978], [3.148, 3.468, 6.33], [2.521, 4.906, 6.927], [3.039, 5.092, 9.89], [9.105, 2.943, 9.34], [5.017, 10.012, 12.425], [6.704, 2.945, 12.519], [9.146, 2.016, 12.483], [10.52, 9.175, 12.518], [1.628, 5.502, 10.558], [10.359, 6.551, 12.098], [5.9, 4.168, 11.718], [4.399, 2.02, 8.223], [7.486, 9.611, 6.169], [4.142, 2.399, 9.835], [4.983, 4.86, 12.814], [3.801, 1.104, 10.76], [7.993, 5.309, 13.528], [7.993, 0.663, 6.028], [10.472, 0.589, 6.412], [8.596, 8.468, 5.755], [6.166, 9.692, 11.352], [6.602, 5.441, 10.828], [9.773, 7.464, 6.311], [3.448, 8.718, 5.267], [9.188, 4.302, 8.44], [3.739, 0.56, 12.316], [3.411, 1.947, 6.926], [7.703, 1.927, 11.763], [0.634, 7.739, 5.421], [10.549, 2.53, 11.84], [2.069, 1.305, 7.584], [2.571, 9.864, 12.494], [2.181, 5.799, 13.187], [10.409, 7.994, 11.407], [1.09, 5.433, 12.11], [3.662, 1.614, 13.469], [2.666, 6.396, 6.219], [0.243, 10.16, 8.808], [9.21, 8.412, 10.333], [2.944, 3.473, 10.088], [10.435, 2.773, 10.239], [9.349, 5.873, 6.238], [5.824, 9.952, 9.809], [1.093, 10.376, 12.955], [1.062, 8.128, 10.233], [8.902, 1.745, 8.306], [5.354, 3.264, 10.445], [9.834, 4.478, 6.952], [4.139, 6.159, 10.54], [6.048, 5.966, 17.239], [7.872, 2.685, 10.331], [1.863, 9.152, 7.107], [10.144, 7.732, 7.888], [6.03, 9.548, 5.396], [9.42, 3.087, 6.146], [0.948, 4.583, 7.101], [9.185, 1.55, 6.706], [3.348, 5.159, 8.284], [5.698, 6.714, 10.401], [7.209, 9.273, 7.732], [2.166, 7.961, 5.992], [7.325, 0.312, 11.706], [10.393, 8.634, 9.186], [10.092, 6.214, 15.208], [1.078, 0.036, 7.468], [4.611, 9.432, 7.576], [5.838, 8.989, 8.53], [5.655, 7.423, 8.919], [8.889, 2.665, 18.891], [2.382, 6.174, 16.103], [1.913, 4.344, 24.543], [6.048, 4.364, 20.891], [5.423, 7.488, 17.224], [4.352, 0.835, 24.593], [10.012, 0.823, 19.26], [8.587, 7.906, 20.763], [1.948, 2.597, 22.586], [5.059, 4.711, 17.114], [1.912, 0.844, 24.539], [7.165, 7.838, 24.544], [0.793, 0.919, 20.921], [5.79, 4.338, 23.07], [0.542, 4.341, 23.067], [8.458, 6.087, 24.167], [0.828, 4.342, 20.9], [7.458, 2.61, 20.465], [4.142, 9.084, 15.469], [2.317, 6.067, 20.495], [3.821, 6.104, 19.097], [4.355, 4.337, 24.594], [5.79, 0.836, 23.07], [9.603, 0.84, 24.595], [3.619, 9.503, 18.867], [1.95, 9.589, 22.585], [0.846, 2.579, 18.811], [9.606, 4.339, 24.593], [0.905, 9.713, 19.028], [3.337, 7.871, 20.801], [9.921, 2.592, 22.777], [3.586, 2.562, 18.83], [8.871, 9.585, 18.922], [8.456, 9.587, 24.169], [9.926, 9.592, 22.78], [4.673, 2.587, 22.78], [7.444, 9.608, 20.434], [3.323, 4.264, 20.68], [7.2, 6.089, 22.584], [9.924, 6.089, 22.774], [0.824, 7.805, 20.878], [4.79, 4.212, 19.188], [6.072, 7.801, 20.875], [10.041, 4.359, 19.342], [8.455, 2.589, 24.17], [4.675, 9.586, 22.777], [7.201, 9.583, 22.586], [7.164, 4.341, 24.54], [1.914, 7.838, 24.537], [4.836, 0.896, 19.166], [1.951, 6.086, 22.581], [10.078, 7.976, 19.279], [9.072, 3.14, 15.308], [4.675, 6.087, 22.777], [0.539, 0.842, 23.07], [6.048, 0.771, 20.883], [3.338, 0.842, 20.632], [8.589, 4.344, 20.777], [2.249, 9.612, 20.493], [2.192, 2.563, 20.402], [9.606, 7.837, 24.59], [6.136, 9.537, 18.82], [0.542, 7.838, 23.065], [5.793, 7.836, 23.07], [3.206, 6.086, 24.166], [3.205, 2.588, 24.168], [4.355, 7.836, 24.594], [7.574, 6.111, 20.521], [3.206, 9.585, 24.168], [7.198, 2.587, 22.587], [7.162, 0.838, 24.54], [4.767, 7.871, 19.334], [6.971, 9.57, 15.518], [1.01, 1.277, 12.136], [2.269, 0.063, 16.562], [1.092, 6.017, 18.841], [9.068, 6.165, 19.055], [0.174, 7.949, 17.198], [10.359, 2.613, 16.627], [4.91, 0.663, 17.113], [3.547, 3.817, 14.619], [0.498, 3.943, 12.488], [1.445, 2.584, 15.867], [6.409, 5.914, 18.853], [7.323, 5.849, 16.258], [6.108, 2.559, 19.001], [8.553, 0.854, 20.688], [10.088, 0.84, 17.129], [4.004, 7.461, 13.351], [5.537, 9.461, 16.559], [9.355, 8.996, 15.142], [8.623, 5.016, 15.083], [0.794, 6.216, 16.819], [10.25, 4.515, 17.228]]}, "run_times": ["melt and quench of 2 cells with the learned potential PET-MAD, 64 runs (166 atoms): 2,887 to 5,037 s each on 4 vCPUs (AMD EPYC, Intel Xeon).", "r²SCAN relaxation, 128 runs (166 atoms): 111 to 1,310 s each on 16 vCPUs (AMD EPYC, Intel Xeon).", "HSE06 single point, 4 runs (166 atoms): 377 to 458 s each on 16 vCPUs (AMD EPYC)."]}